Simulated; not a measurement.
{"formula": "K2Ce2MgSe6", "space_group": "C2/m", "property": "spin–orbit splittings at the band edges", "method": {"name": "r²SCAN with spin–orbit coupling", "program": "dft", "known_error": "In our tests on 11 semiconductors with no atom heavier than tellurium, r²SCAN's split-off energies were typically 5% under the measured ones (in Carrier and Wei, arXiv:cond-mat/0403409), while its gaps are usually too narrow, and its spin splittings have had only one test against measurement (Sakano et al., arXiv:1205.3005)."}, "notes": ["The bands, and so the gap, were made self-consistent with spin–orbit coupling, with no atom moved.", "The crystal has an inversion, which with time reversal keeps every level twofold, so no band's spins are split.", "Coordinates of k are in the reciprocal axes of the conventional cell.", "The remaining notes are on the crystal's structure and ground state.", "r²SCAN leaves the 4f electron of trivalent Ce at the Fermi level, which can make an insulator a metal. A partly filled 4f shell has several states in r²SCAN, and a calculation can end in one that is up to 0.1 eV per atom above the lowest.", "The gap in r²SCAN+rVV10 is typically 20 to 30% too narrow, by our tests."], "caution": "The crystal's structure or ground state is in some doubt; see the notes after the results.", "values": {"r²SCAN_gap_without_the_coupling_eV": 1.24, "r²SCAN_gap_with_the_coupling_eV": 1.11, "valence_top_at": "Γ", "conduction_bottom_at": "near k = (0.04, 0.29, −0.5)", "valence_spin_splitting_meV": 0, "valence_spin_splitting_coefficient_α_eV_Å": 0, "conduction_spin_splitting_meV": 0, "conduction_spin_splitting_coefficient_α_eV_Å": 0}, "structure": {"cell": {"a": 7.156, "b": 12.372, "c": 8.01, "beta": 107.19}, "sites": [["K", "4g", 0, 0.1662, 0], ["Ce", "4h", 0, 0.3337, 0.5], ["Mg", "2c", 0, 0, 0.5], ["Se", "4i", 0.2589, 0, 0.3008], ["Se", "8j", 0.2318, 0.1652, 0.7015]], "relaxed_in": "r²SCAN+rVV10", "starting_structure": "a calculated one from the Alexandria database"}, "ground_state": {"method": "r²SCAN+rVV10", "program": "dft", "energy_above_hull_meV_per_atom": 70, "magnetic_order": "none"}, "notes_on_the_results": {"notes": ["Without the coupling, neither edge is a threefold level that lies clear of the other bands, so no split-off energy is given.", "The remaining notes are on the crystal's structure and ground state.", "Its Ce comes out tetravalent, with no moment, which is doubtful in a compound without N, O, F or Cl: in our tests Ce was trivalent in all 30 such compounds that had a gap and a measured structure, though most of their formulas ask for that. So the real crystal, if it exists, may have moments on Ce, and then a narrower gap or none, whatever the method's usual error."]}, "run_times": {"this_property": ["r²SCAN single point, 2 runs (11 atoms): 17 s (30 k-points) and 36 s (108 k-points) on 4 vCPUs (Intel Xeon).", "r²SCAN single point with band energies (11 atoms, 30 k-points, bands at 76 k-points): 17 s on 16 vCPUs (Intel Xeon).", "r²SCAN single point with band energies (11 atoms, 30 k-points, bands at 38 k-points): 39 s on 4 vCPUs (Intel Xeon).", "r²SCAN+SOC single point with band energies (11 atoms, 30 k-points, with a search for the band edges over many further k-points): 32 s on 16 vCPUs (Intel Xeon).", "Together these used 19 vCPU-minutes."]}}